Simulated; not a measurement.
{"formula": "La3Pt4Sn4", "space_group": "Immm", "property": "electric field gradients and quadrupole couplings", "method": {"name": "r²SCAN", "program": "dft", "known_error": "These runs use's own PAW data, which differ from the ground state's."}, "notes": ["The gradients are for atoms at rest. Vzz is the tensor's principal value of largest size. A coupling is the size of eQVzz/h, for the isotope's tabulated quadrupole moment Q (Stone, IAEA, INDC(NDS)-0833, 2021). A site's number counts its element's sites in the structure's order.", "Spin–orbit coupling is left out, which can move the gradients at and beside Pt and Sn. In our tests it moved some heavy elements' by next to nothing, and Bi's in Bi₂Se₃ by over half."], "caution": "Some of these results are doubtful; see the notes after them.", "structure": {"cell": {"a": 4.386, "b": 4.705, "c": 26.305}, "sites": [["La", "2a", 0, 0, 0], ["La", "4j", 0.5, 0, 0.3487], ["Pt", "4i", 0, 0, 0.2535], ["Pt", "4j", 0.5, 0, 0.0968], ["Sn", "4i", 0, 0, 0.4466], ["Sn", "4j", 0.5, 0, 0.1965]], "relaxed_in": "r²SCAN", "starting_structure": "a guess, made by putting other elements into a known structure and scaling its cell"}, "values": {"sites": {"La1": {"Vzz_1e21_V_per_m2": 4.39, "asymmetry": 0.3, "isotope": "139La", "quadrupole_coupling_size_MHz": 21.9, "highest_NQR_line_MHz": 4.64}, "La2": {"Vzz_1e21_V_per_m2": 4.22, "asymmetry": 0.83, "isotope": "139La", "quadrupole_coupling_size_MHz": 21.0, "highest_NQR_line_MHz": 4.18}, "Pt1": {"Vzz_1e21_V_per_m2": -4.23, "asymmetry": 0.13, "Vzz_axis": "along c"}, "Pt2": {"Vzz_1e21_V_per_m2": 34.9, "asymmetry": 0.46, "Vzz_axis": "along a"}, "Sn1": {"Vzz_1e21_V_per_m2": -11.4, "asymmetry": 0.69}, "Sn2": {"Vzz_1e21_V_per_m2": -2.85, "asymmetry": 0.12}}}, "ground_state": {"method": "r²SCAN", "program": "dft", "energy_above_hull_meV_per_atom": 89, "magnetic_order": "none"}, "notes_on_the_results": {"notes": ["At Pt1, a coarser mesh of k-points changes the gradient by 11%.", "By Löwdin's projections in the DFT code, Pt1's d orbitals hold 9.09 electrons, and dxy + dx²−y² − (dxz + dyz)/2 − dz² is +0.02, with z along the axis of Vzz; Pt2's d orbitals hold 9.11 electrons, and dxy + dx²−y² − (dxz + dyz)/2 − dz² is −0.12, with z along the axis of Vzz. These counts move charge from anions to cations, so they compare only between sites with like neighbours, and to about 0.03 electron. A positive imbalance makes Vzz more positive, but uneven p orbitals, which aren't counted, often outweigh it.", "The gradient at Pt1 and Pt2 is what is left of large parts that cancel.", "At La1, La2, Sn1 and Sn2, a coarser mesh of k-points may change the gradient by up to a quarter, or by 0.04 × 10²¹ V/m² where it is small.", "We haven't compared a gradient at Pt1 and Pt2 with measurement, so the known error doesn't cover it.", "Where the asymmetry is near 1, Vzz's sign and axis say little.", "The remaining notes are on the crystal's structure and ground state.", "Another structure of this formula, one from Alexandria in space group Immm too but with its atoms arranged differently, lies 36 meV per atom below the crystal."]}, "run_times": {"this_property": ["r²SCAN single point with electric field gradients (11 atoms, 675 k-points): 1.9 min on 4 vCPUs (Intel Xeon).", "r²SCAN single point with electric field gradients on a coarser k-mesh as a check (11 atoms, 432 k-points): 50 s on 4 vCPUs (Intel Xeon).", "r²SCAN single point (11 atoms, 432 k-points): 15 s on 16 vCPUs (AMD EPYC).", "Together these used 15 vCPU-minutes."]}}